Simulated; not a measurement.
{"series": "the reactions of one O vacancy (at O217, a vacancy of O) in a stack of orthorhombic Hf₀.₅Zr₀.₅O₂(100) on amorphous Al₂O₃, by the reagent", "what_changes": "the reagent", "about": "These values are gathered from the members' own records, and the series may have further members that aren't given here. A pair of members is compared in the methods that have both. The methods disagree on it if two put it in opposite orders, each by more than any stated margin, and it's otherwise too close to tell if one is within that margin. Signs are counted likewise. A percentage is null where the mean size is within the margin. Agreement between methods doesn't show that they're right.", "quantities": [{"quantity": "the barrier from the start, in eV", "methods_and_checks": [{"for": ["H that leaves"], "about": "Plane-wave PAW DFT, with waves that fade out about a cutoff of 510 eV and end at 561, the one k-point (¼, ¼, ¼) and 0.01 eV of Gaussian smearing. A learned potential proposed each route, and r²SCAN and HSE06 each relaxed its ends and its elastic band, unless a member's note says otherwise. The other hybrids are single points on HSE06's path, and the other functionals on r²SCAN's. Each member has its own lowest route, so the partner atoms can differ, as well as what the series changes. A route has a start and an end. Each is this route's own local minimum, with the reactants or the products side by side, and their lowest form can lie well under it. Against 10 measured activation energies of H₂'s reaction with dangling bonds and of the H's loss, with zero-point terms, HSE06 was 0.35 eV off on average (16% of their size). That missed our marks, but beat predicting no change between like cases. The others' mean misses were: HISS 0.36 eV (17%), r²SCAN 0.39 eV (18%). At the Si and Ge of a channel, its barriers counted from H₂ in the gas were on average 0.33 eV too low (21%), and its energies to free an H atom 0.48 eV too high (18%). Some of the measured barriers count from H₂ dissolved in the oxide, which could move that first error by 0.1 eV (6%) either way. Those are all in Si, SiGe, SiC or SiO₂, and no other material's, passivant's or step's energy was checked."}, {"for": ["H₂"], "about": "Plane-wave PAW DFT, with waves that fade out about a cutoff of 510 eV and end at 561, the one k-point (¼, ¼, ¼) and 0.01 eV of Gaussian smearing. A learned potential proposed each route, and r²SCAN and HSE06 each relaxed its ends and its elastic band, unless a member's note says otherwise. The other hybrids are single points on HSE06's path, and the other functionals on r²SCAN's. Each member has its own lowest route, so the partner atoms can differ, as well as what the series changes. A route has a start and an end. Each is this route's own local minimum, with the reactants or the products side by side, and their lowest form can lie well under it. A site alone was relaxed once from the clean stack's structure, with no search for lower forms. Against 10 measured activation energies of H₂'s reaction with dangling bonds and of the H's loss, with zero-point terms, HSE06 was 0.35 eV off on average (16% of their size). That missed our marks, but beat predicting no change between like cases. The others' mean misses were: HISS 0.36 eV (17%), r²SCAN 0.39 eV (18%). At the Si and Ge of a channel, its barriers counted from H₂ in the gas were on average 0.33 eV too low (21%), and its energies to free an H atom 0.48 eV too high (18%). Some of the measured barriers count from H₂ dissolved in the oxide, which could move that first error by 0.1 eV (6%) either way. Those are all in Si, SiGe, SiC or SiO₂, and no other material's, passivant's or step's energy was checked."}], "members": [{"member": "H that leaves", "note": "The step is H in the O vacancy → the vacancy + H on a nearby anion, in a cell of charge +1. In r²SCAN another route's end, with the products placed otherwise, lies 0.06 eV under this one's, so the barrier from there is that much higher.", "HSE06": 3.37, "HISS": 3.67, "r²SCAN": 3.43}, {"member": "H₂", "note": "The step is the O vacancy + H₂ → 2 H on its cations.", "HSE06": 0.89, "HISS": 0.96, "r²SCAN": 0.82, "r²SCAN+rVV10": 0.83, "RPBE": 0.85}], "agreement": {"margin": 0.05, "all methods": {"on_each_member's_sign": {"agree": 2, "disagree": 0}, "on_each_pair's_order": {"agree": 1, "disagree": 0}}, "HISS against HSE06": {"on_each_member's_sign": {"agree": 2, "disagree": 0}, "on_each_pair's_order": {"agree": 1, "disagree": 0}, "mean_difference": 0.185, "mean_absolute_difference_as_percent_of_the_mean_size": 8.7, "mean_absolute_difference_in_changes_between_members_as_percent_of_their_mean_size": 9.3}, "r²SCAN against HSE06": {"on_each_member's_sign": {"agree": 2, "disagree": 0}, "on_each_pair's_order": {"agree": 1, "disagree": 0}, "mean_difference": -0.005, "mean_absolute_difference_as_percent_of_the_mean_size": 3.1, "mean_absolute_difference_in_changes_between_members_as_percent_of_their_mean_size": 5.2}}}, {"quantity": "the reverse barrier, in eV", "methods_and_checks": [{"for": ["H that leaves"], "about": "Plane-wave PAW DFT, with waves that fade out about a cutoff of 510 eV and end at 561, the one k-point (¼, ¼, ¼) and 0.01 eV of Gaussian smearing. A learned potential proposed each route, and r²SCAN and HSE06 each relaxed its ends and its elastic band, unless a member's note says otherwise. The other hybrids are single points on HSE06's path, and the other functionals on r²SCAN's. Each member has its own lowest route, so the partner atoms can differ, as well as what the series changes. A route has a start and an end. Each is this route's own local minimum, with the reactants or the products side by side, and their lowest form can lie well under it. Against 10 measured activation energies of H₂'s reaction with dangling bonds and of the H's loss, with zero-point terms, HSE06 was 0.35 eV off on average (16% of their size). That missed our marks, but beat predicting no change between like cases. The others' mean misses were: HISS 0.36 eV (17%), r²SCAN 0.39 eV (18%). At the Si and Ge of a channel, its barriers counted from H₂ in the gas were on average 0.33 eV too low (21%), and its energies to free an H atom 0.48 eV too high (18%). Some of the measured barriers count from H₂ dissolved in the oxide, which could move that first error by 0.1 eV (6%) either way. Those are all in Si, SiGe, SiC or SiO₂, and no other material's, passivant's or step's energy was checked."}, {"for": ["H₂"], "about": "Plane-wave PAW DFT, with waves that fade out about a cutoff of 510 eV and end at 561, the one k-point (¼, ¼, ¼) and 0.01 eV of Gaussian smearing. A learned potential proposed each route, and r²SCAN and HSE06 each relaxed its ends and its elastic band, unless a member's note says otherwise. The other hybrids are single points on HSE06's path, and the other functionals on r²SCAN's. Each member has its own lowest route, so the partner atoms can differ, as well as what the series changes. A route has a start and an end. Each is this route's own local minimum, with the reactants or the products side by side, and their lowest form can lie well under it. A site alone was relaxed once from the clean stack's structure, with no search for lower forms. Against 10 measured activation energies of H₂'s reaction with dangling bonds and of the H's loss, with zero-point terms, HSE06 was 0.35 eV off on average (16% of their size). That missed our marks, but beat predicting no change between like cases. The others' mean misses were: HISS 0.36 eV (17%), r²SCAN 0.39 eV (18%). At the Si and Ge of a channel, its barriers counted from H₂ in the gas were on average 0.33 eV too low (21%), and its energies to free an H atom 0.48 eV too high (18%). Some of the measured barriers count from H₂ dissolved in the oxide, which could move that first error by 0.1 eV (6%) either way. Those are all in Si, SiGe, SiC or SiO₂, and no other material's, passivant's or step's energy was checked."}], "members": [{"member": "H that leaves", "note": "The step is H in the O vacancy → the vacancy + H on a nearby anion, in a cell of charge +1. In r²SCAN another route's end, with the products placed otherwise, lies 0.06 eV under this one's, so the barrier from there is that much higher.", "HSE06": 0.97, "HISS": 1.08, "r²SCAN": 0.81}, {"member": "H₂", "note": "The step is the O vacancy + H₂ → 2 H on its cations.", "HSE06": 2.05, "HISS": 2.26, "r²SCAN": 2.09, "r²SCAN+rVV10": 2.07, "RPBE": 1.93}], "agreement": {"margin": 0.05, "all methods": {"on_each_member's_sign": {"agree": 2, "disagree": 0}, "on_each_pair's_order": {"agree": 1, "disagree": 0}}, "HISS against HSE06": {"on_each_member's_sign": {"agree": 2, "disagree": 0}, "on_each_pair's_order": {"agree": 1, "disagree": 0}, "mean_difference": 0.16, "mean_absolute_difference_as_percent_of_the_mean_size": 10.6, "mean_absolute_difference_in_changes_between_members_as_percent_of_their_mean_size": 9.3}, "r²SCAN against HSE06": {"on_each_member's_sign": {"agree": 2, "disagree": 0}, "on_each_pair's_order": {"agree": 1, "disagree": 0}, "mean_difference": -0.06, "mean_absolute_difference_as_percent_of_the_mean_size": 6.6, "mean_absolute_difference_in_changes_between_members_as_percent_of_their_mean_size": 18.5}}}, {"quantity": "the reaction energy, in eV", "methods_and_checks": [{"for": ["H that leaves"], "about": "Plane-wave PAW DFT, with waves that fade out about a cutoff of 510 eV and end at 561, the one k-point (¼, ¼, ¼) and 0.01 eV of Gaussian smearing. A learned potential proposed each route, and r²SCAN and HSE06 each relaxed its ends and its elastic band, unless a member's note says otherwise. The other hybrids are single points on HSE06's path, and the other functionals on r²SCAN's. Each member has its own lowest route, so the partner atoms can differ, as well as what the series changes. A route has a start and an end. Each is this route's own local minimum, with the reactants or the products side by side, and their lowest form can lie well under it. Against 10 measured activation energies of H₂'s reaction with dangling bonds and of the H's loss, with zero-point terms, HSE06 was 0.35 eV off on average (16% of their size). That missed our marks, but beat predicting no change between like cases. The others' mean misses were: HISS 0.36 eV (17%), r²SCAN 0.39 eV (18%). At the Si and Ge of a channel, its barriers counted from H₂ in the gas were on average 0.33 eV too low (21%), and its energies to free an H atom 0.48 eV too high (18%). Some of the measured barriers count from H₂ dissolved in the oxide, which could move that first error by 0.1 eV (6%) either way. Those are all in Si, SiGe, SiC or SiO₂, and no other material's, passivant's or step's energy was checked."}, {"for": ["H₂"], "about": "Plane-wave PAW DFT, with waves that fade out about a cutoff of 510 eV and end at 561, the one k-point (¼, ¼, ¼) and 0.01 eV of Gaussian smearing. A learned potential proposed each route, and r²SCAN and HSE06 each relaxed its ends and its elastic band, unless a member's note says otherwise. The other hybrids are single points on HSE06's path, and the other functionals on r²SCAN's. Each member has its own lowest route, so the partner atoms can differ, as well as what the series changes. A route has a start and an end. Each is this route's own local minimum, with the reactants or the products side by side, and their lowest form can lie well under it. A site alone was relaxed once from the clean stack's structure, with no search for lower forms. Against 10 measured activation energies of H₂'s reaction with dangling bonds and of the H's loss, with zero-point terms, HSE06 was 0.35 eV off on average (16% of their size). That missed our marks, but beat predicting no change between like cases. The others' mean misses were: HISS 0.36 eV (17%), r²SCAN 0.39 eV (18%). At the Si and Ge of a channel, its barriers counted from H₂ in the gas were on average 0.33 eV too low (21%), and its energies to free an H atom 0.48 eV too high (18%). Some of the measured barriers count from H₂ dissolved in the oxide, which could move that first error by 0.1 eV (6%) either way. Those are all in Si, SiGe, SiC or SiO₂, and no other material's, passivant's or step's energy was checked."}], "members": [{"member": "H that leaves", "note": "The step is H in the O vacancy → the vacancy + H on a nearby anion, in a cell of charge +1. In r²SCAN another route's end, with the products placed otherwise, lies 0.06 eV under this one's, so the barrier from there is that much higher.", "HSE06": 2.4, "HISS": 2.59, "r²SCAN": 2.62}, {"member": "H₂", "note": "The step is the O vacancy + H₂ → 2 H on its cations.", "HSE06": -1.16, "HISS": -1.3, "r²SCAN": -1.26, "r²SCAN+rVV10": -1.23, "RPBE": -1.08}], "agreement": {"margin": 0.05, "all methods": {"on_each_member's_sign": {"agree": 2, "disagree": 0}, "on_each_pair's_order": {"agree": 1, "disagree": 0}}, "HISS against HSE06": {"on_each_member's_sign": {"agree": 2, "disagree": 0}, "on_each_pair's_order": {"agree": 1, "disagree": 0}, "mean_difference": 0.025, "mean_absolute_difference_as_percent_of_the_mean_size": 9.3, "mean_absolute_difference_in_changes_between_members_as_percent_of_their_mean_size": 9.3}, "r²SCAN against HSE06": {"on_each_member's_sign": {"agree": 2, "disagree": 0}, "on_each_pair's_order": {"agree": 1, "disagree": 0}, "mean_difference": 0.06, "mean_absolute_difference_as_percent_of_the_mean_size": 9.0, "mean_absolute_difference_in_changes_between_members_as_percent_of_their_mean_size": 9.0}}}]}